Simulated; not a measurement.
{"title": "Selective deposition: binding and first reactions of Ru(EtCp)₂ [bis(ethylcyclopentadienyl)ruthenium] on methylated amorphous SiO₂ (a model of SiOCH), with 2.8 Si–CH₃ and 1.4 OH per nm²", "notation": "A star marks what is bound to the surface. EtCp is ethylcyclopentadienyl.", "series": [{"series": "Selective deposition: Ru(EtCp)₂ [bis(ethylcyclopentadienyl)ruthenium] on each surface", "what_changes": "the surface"}, {"series": "Selective deposition: each precursor on methylated amorphous SiO₂ (a model of SiOCH), with 2.8 Si–CH₃ and 1.4 OH per nm²", "what_changes": "the precursor"}], "method": {"slab": "The slab was cut from a glass that the learned potential PET-MAD-S 1.6 quenched from the melt, and that r²SCAN+rVV10 relaxed to zero stress. Its lower part is held, and the cut bonds there are capped with H or OH. That potential chose which silanols to condense, and CH₃ then took the place of four of the six OH that were left. One OH lies in the open, and the other is sheltered, on a Si that also bears a CH₃. r²SCAN+rVV10 relaxed that, and found none of a learned potential's annealed forms lower. For this record DFT relaxed all but the 34 held atoms of the slab's 109 (Si₂₉C₄H₂₀O₅₆), in a periodic cell of 12.05 by 12.04 Å at 91° (1.45 nm²) that is 32.5 Å high.", "dft": "Plane-wave PAW DFT, with a cutoff of 540 eV (around which the plane waves fade out), the Γ point alone, Gaussian smearing of 0.01 eV and a dipole correction. Each gas is one molecule in a box, at the same cutoff. Structures were converged on r²SCAN+rVV10's own forces, to 0.03 eV/Å unless a doubt says otherwise, by our optimiser, in which a learned potential only chooses the next point. Each energy is then a single point with a search for lower electronic states, magnetic ones included. The values in HSE06-D3(BJ), optB88-vdW, rev-vdW-DF2 and ωB97M-V are such single points on r²SCAN+rVV10's structures, and not those methods' own minima or saddles.", "search_for_poses": "Poses of the whole molecule were proposed by the learned potential PET-MAD-S 1.6.0 and another learned potential, from 240 starts and by brief heating. DFT relaxed 7 of the lowest. The bound state is the lowest that stayed whole, of those and of the reactions' own starts, and a lower one may exist.", "search_for_reactions": "The sorts of reaction were chosen by rule, from the molecule's groups and the face's sites. Each was searched with the potential PET-MAD (PET-MAD-S 1.6, learned from r²SCAN without spin), with D3(BJ) added, from many docked starts at a few sites of each kind and from the lowest poses, by climbing from half-made bonds and by driving them. A second search with a learned potential proposed further paths. DFT followed the likeliest paths of the likeliest sorts, going by their tops and by how firmly their products are held. A product is its own path's, and a lower one may lie at another site. A saddle has a negative curvature in DFT, and was followed down on both sides. No barrier was searched for between the gas, the bound state and a path's own start. A lower path, or another reaction altogether, may exist.", "warnings": "The optimiser's points go through the program's interface for dynamics, which can warn of a trajectory's energy whenever the search jumps to an unrelated structure. A real change of electronic state at a given structure shows against its single point, and is then listed as a doubt.", "states": "All of these are r²SCAN+rVV10's, unless a key names another method. An atom's number is its place in the cell, and a bonded neighbour is any atom within about 1.3 times the sum of the covalent radii, which at a saddle can be a mere contact. Energies count from the surface before the step, with any arriving gas far away. An imaginary wavenumber is from DFT's curvature along a direction that the optimiser's model gave, so its size is a lower limit. A slab's gap and edges are those of the whole thin slab at its k-points, surface states and underside included, so they aren't the material's own. Where a molecule has no bound empty level, its LUMO is a state of its box. The dipole is the whole cell's, and is positive where its positive end is on top. Lists of vibrations hold the other atoms still, and so can give a smaller imaginary one. Positions are those of the molecule and the atoms that hold it, with the vacuum along +z."}, "known_errors": ["This method's transition states missed our check against measurements: r²SCAN+rVV10 put 18 of 19, mostly of small molecules on silicon and metals, lower against the gas than experiments do, and was off by 0.38 eV on average (76% of their mean size, or 3.7 decades in a rate at 250 °C), and rev-vdW-DF2 by 0.30 eV (59%). A second check judged r²SCAN+rVV10's mean errors by pass marks that we fixed beforehand. Its measurements are mostly of small molecules, and its desorptions mostly of weakly bound ones, near 200 K. The 55 free-energy barriers to desorption from metals were 22% off, mostly too high, which passes, but is no better than guessing one value for all (rev-vdW-DF2 was 30% off, mostly too low, and misses). Without Au and Ag r²SCAN+rVV10's error is 32%, which would miss. The 31 on bare oxides and graphite were 18% off, which passes (rev-vdW-DF2 was 29% off, and misses). The 20 prefactors of desorption were 1.5 decades off, mostly too high, which only just passes, but is no better than guessing one value for all. The 16 free-energy barriers to a first reaction on metals were 26% off, mostly too low, which misses (rev-vdW-DF2 was 26% off, mostly too low, and misses). The 14 free-energy barriers to a layer's decomposition on metals were 51% off, mostly too high, which misses, and is no better than guessing one value for all (rev-vdW-DF2 was 50% off, and misses). The worst was four times too high, in a perfect layer that left its fragments no free site, and 3 more layers gave no value. The 10 chances that a precursor reacts at a collision were 4.2 decades off, too high in 8, which misses, and is no better than guessing one value for all (rev-vdW-DF2 was 4.0 decades off, too high in 8, and misses). About half of those references are our estimates from the dose that saturates a face, whereas the calculation is for its best site. The 12 chances that H₂ or CH₄ reacts at a collision with a metal were 1.6 decades off, too high in 12, which passes (rev-vdW-DF2 was 1.0 decades off, too high in 10, and passes). The 43 full layers' densities were 27% off, which misses. On metals the outcome was right for 42 of 43 molecules that react on heating, and 18 of 27 that leave whole, which misses. Another 5 of its slowest cases hadn't ended. No rate was checked for a precursor of Mo, Ru or Hf, on a native oxide, or for any precursor on a layer.", "In r²SCAN+rVV10, 39 bound states moved by 0.02 eV on average (1% of the binding), and by 0.2 eV at most. The tops of 34 fastest reactions moved by 0.11 eV (11% of the barrier): four were lower by 0.1 to 0.5 eV, and three were higher, the worst by 0.8 and 1.2 eV. Once a slower reaction's top fell by 0.5 eV, which made it the fastest. Both searches share their potentials and their rules for sites, so they can miss the same path.", "Outside the rates, energies are electronic ones, extrapolated to no smearing, with no zero-point, thermal or entropy terms and no spin–orbit coupling. They hold for this slab and coverage, and the slab's size wasn't varied for this case.", "The face is one ideal slab, without steps, defects or impurities other than any that its description names, and it carries one such molecule in each cell.", "These are calculated steps on ideal slabs, and no forecast of whether or where a film grows, even where the methods agree. A rule that we built on such steps called 22 of 50 published cases of selective deposition rightly (44%), where always saying “no selectivity” gets 25.", "The SiOCH slab may not be in its lowest form. "], "doubts": ["This is one patch of 1.5 nm² of one glass, whose sites differ from each other and from other patches'. It has strained small rings, and hollows about 5 Å deep. Its methyls are all on top, where a real low-k film also has them inside, and often pores."], "binding": {"value": {"quantity": "adsorption energy, which is negative where it binds. With its sign turned it's the barrier to desorption, if none lies in the way of adsorption", "eV": {"r²SCAN+rVV10": -0.84, "HSE06-D3(BJ)": -0.97, "optB88-vdW": -1.1, "rev-vdW-DF2": -0.77, "ωB97M-V": -0.9}, "agreement": "The slab's 5 methods with dispersion agree on the sign, and span 0.33 eV, or 39% of r²SCAN+rVV10's value."}, "relaxed_poses_above_the_lowest_in_r²SCAN+rVV10_eV": "0.00, 0.00, 0.01, 0.03, 0.04, 0.06, 0.11. These are the relaxations' own energies, before any search for a lower magnetic state.", "held_by": "no bond or hydrogen bond, going by distances", "shortest_distances_Å": {"its C to the face's H": 2.1}, "states": {"the surface alone": {"bonded_neighbours_Å": {"H107": "O106 0.96"}, "bader_charges_e": {"H107": 0.61}, "gap_eV": {"r²SCAN+rVV10": 6.29, "HSE06-D3(BJ)": 7.33}, "band_edges_from_the_vacuum_eV": {"r²SCAN+rVV10": {"highest_filled": -7.73, "lowest_empty": -1.43}, "HSE06-D3(BJ)": {"highest_filled": -8.57, "lowest_empty": -1.24}}, "dipole_e_Å": -0.13}, "the free molecule": {"bonded_neighbours_Å": {"Ru110": "10 C at 2.18 to 2.19", "C115": "H124 1.08, C116 1.43, C112 1.43, Ru110 2.18", "C116": "H125 1.08, C117 1.43, C115 1.43, Ru110 2.18"}, "bader_charges_e": {"Ru110": 0.66, "C115": -0.12, "C116": -0.11}, "homo_lumo_gap_eV": {"r²SCAN+rVV10": 4.27, "HSE06-D3(BJ)": 5.01}}, "the bound molecule": {"bonded_neighbours_Å": {"H107": "O106 0.97", "Ru110": "10 C at 2.17 to 2.20", "C115": "H124 1.08, C112 1.44, C116 1.44, Ru110 2.17", "C116": "H125 1.08, C117 1.43, C115 1.44, Ru110 2.17"}, "bader_charges_e": {"H107": 0.63, "Ru110": 0.67, "C115": -0.17, "C116": -0.13, "sum over the atoms from the gas": 0.03}, "gap_eV": {"r²SCAN+rVV10": 3.41, "HSE06-D3(BJ)": 4.38}, "dipole_e_Å": -0.07}}, "vibrations": {"method": "r²SCAN+rVV10, harmonic, with imaginary wavenumbers written as negative", "moving_atoms": "C14H18Ru", "zero_point_energy_less_the_reactants_eV": 0.01, "wavenumbers_per_cm": [3240, 3231, 3231, 3226, 3222, 3215, 3207, 3205, 3103, 3096, 3089, 3082, 3070, 3037, 3017, 3014, 3004, 2976, 1500, 1498, 1490, 1489, 1484, 1481, 1468, 1467, 1418, 1413, 1400, 1394, 1391, 1387, 1379, 1370, 1335, 1331, 1289, 1285, 1244, 1239, 1218, 1218, 1093, 1088, 1072, 1070, 1067, 1064, 1056, 1051, 1033, 1024, 990, 987, 917, 912, 891, 889, 860, 852, 842, 835, 830, 823, 817, 805, 786, 785, 644, 634, 619, 617, 594, 588, 477, 449, 435, 412, 409, 379, 372, 340, 291, 267, 241, 219, 190, 169, 132, 109, 95, 67, 49, 45, 44, 32, 29, 26, 13]}, "positions_Å": "O106 11.02 0.95 15.94; H107 11.83 0.48 16.20; Ru110 14.84 -0.60 18.59; C111 13.10 0.69 18.86; C112 13.80 1.09 17.67; C113 14.34 2.46 17.38; C114 15.34 2.50 16.24; C115 13.78 -0.03 16.78; C116 13.08 -1.11 17.41; C117 12.66 -0.66 18.70; H118 12.94 1.32 19.72; H119 13.49 3.11 17.15; H120 14.79 2.86 18.30; H121 16.17 1.81 16.42; H122 15.74 3.51 16.11; H123 14.88 2.21 15.29; H124 14.24 -0.05 15.80; H125 12.89 -2.08 16.99; H126 12.10 -1.23 19.42; C127 15.82 -2.04 19.89; C128 16.39 -2.15 18.58; C129 16.48 -3.37 17.72; C130 15.30 -4.33 17.84; C131 16.97 -0.87 18.27; C132 16.77 0.00 19.38; C133 16.05 -0.72 20.38; H134 15.30 -2.83 20.41; H135 16.59 -3.05 16.68; H136 17.41 -3.90 17.98; H137 14.37 -3.82 17.61; H138 15.22 -4.73 18.85; H139 15.42 -5.17 17.16; H140 17.46 -0.61 17.34; H141 17.09 1.03 19.45; H142 15.74 -0.34 21.34"}, "reactions": [{"sort": "exchange of its EtCp with the face's O–H", "equation": "O–H* + Ru(EtCp)₂ → O–Ru(EtCp)* + EtCpH", "reacting_bonds": {"where_the_path's_search_began": "at an OH bonded to one Si, with that group's own hydrogen", "bonds_to_form": ["H107–C127", "Ru110–O106"], "bonds_to_break": ["O106–H107"], "bonds_free_to_break_or_stay": ["Ru110–C127", "Ru110–C128", "Ru110–C131", "Ru110–C132", "Ru110–C133"]}, "outcome": "One saddle was found on the path.", "doubts": ["Some of these results are doubtful; see the notes after them."], "values": [{"quantity": "barrier, from the bound molecule to the highest saddle", "eV": {"r²SCAN+rVV10": 2.02, "HSE06-D3(BJ)": 2.21, "optB88-vdW": 1.91, "rev-vdW-DF2": 1.98, "ωB97M-V": 2.35}, "agreement": "The slab's 5 methods with dispersion span 0.44 eV, or 22% of r²SCAN+rVV10's value."}, {"quantity": "energy of the highest saddle, from the reactants apart", "eV": {"r²SCAN+rVV10": 1.18, "HSE06-D3(BJ)": 1.24, "optB88-vdW": 0.81, "rev-vdW-DF2": 1.2, "ωB97M-V": 1.44}, "agreement": "The slab's 5 methods with dispersion agree on the sign, and span 0.63 eV, or 53% of r²SCAN+rVV10's value."}, {"quantity": "reaction energy with all the products on the surface, from the reactants apart", "eV": {"r²SCAN+rVV10": 0.25, "HSE06-D3(BJ)": 0.39, "optB88-vdW": -0.14, "rev-vdW-DF2": 0.27, "ωB97M-V": 0.45}, "agreement": "The slab's 5 methods with dispersion disagree on the sign, and span 0.59 eV, or 236% of r²SCAN+rVV10's value."}, {"quantity": "reaction energy with the by-product in the gas, from the reactants apart", "eV": {"r²SCAN+rVV10": 1.98, "HSE06-D3(BJ)": 1.96, "optB88-vdW": 1.57, "rev-vdW-DF2": 1.89, "ωB97M-V": 2.02}, "agreement": "The slab's 5 methods with dispersion agree on the sign, and span 0.45 eV, or 23% of r²SCAN+rVV10's value."}, {"quantity": "desorption energy of the by-product, which includes the surface's relaxation afterwards, with no barrier searched for", "eV": {"r²SCAN+rVV10": 1.73, "HSE06-D3(BJ)": 1.57, "optB88-vdW": 1.71, "rev-vdW-DF2": 1.62, "ωB97M-V": 1.57}, "agreement": "The slab's 5 methods with dispersion agree on the sign, and span 0.16 eV, or 9% of r²SCAN+rVV10's value."}], "notes": ["Where two minima follow each other on the path, the saddle between them wasn't located. They can differ in conformation or in bonding."], "states": [{"state": "the path's start", "is": "a minimum", "energy_eV": -0.77, "lengths_Å": {"H107–C127": 2.5, "Ru110–O106": 3.48, "O106–H107": 0.97, "Ru110–C127": 2.2, "Ru110–C128": 2.22, "Ru110–C131": 2.18, "Ru110–C132": 2.17, "Ru110–C133": 2.18}, "bonded_neighbours_Å": {"O106": "H107 0.97, Si71 1.60", "H107": "O106 0.97", "Ru110": "10 C at 2.17 to 2.22", "C127": "H134 1.08, C133 1.43, C128 1.43, Ru110 2.20", "C128": "C131 1.43, C127 1.43, C129 1.50, Ru110 2.22", "C131": "H140 1.08, C132 1.43, C128 1.43, Ru110 2.18", "C132": "H141 1.08, C133 1.43, C131 1.43, Ru110 2.17", "C133": "H142 1.08, C132 1.43, C127 1.43, Ru110 2.18"}, "bader_charges_e": {"O106": -1.48, "H107": 0.62, "Ru110": 0.64, "C127": -0.14, "C128": -0.09, "C131": -0.12, "C132": -0.11, "C133": -0.11, "sum over the atoms from the gas": 0.05}, "gap_eV": {"r²SCAN+rVV10": 3.63, "HSE06-D3(BJ)": 4.56}, "dipole_e_Å": 0.06}, {"state": "intermediate 1", "is": "a minimum", "energy_eV": 1.01, "lengths_Å": {"H107–C127": 1.74, "Ru110–O106": 2.32, "O106–H107": 1.01, "Ru110–C127": 3.27, "Ru110–C128": 2.94, "Ru110–C131": 2.28, "Ru110–C132": 2.26, "Ru110–C133": 2.91}}, {"state": "the saddle", "is": "a saddle", "energy_eV": 1.18, "lengths_Å": {"H107–C127": 1.35, "Ru110–O106": 2.17, "O106–H107": 1.24, "Ru110–C127": 3.12, "Ru110–C128": 2.9, "Ru110–C131": 2.34, "Ru110–C132": 2.29, "Ru110–C133": 2.8}, "angles_deg": {"O106–H107–C127": 160, "Ru110–C127–H107": 53, "H107–O106–Ru110": 93, "C127–Ru110–O106": 54, "C128–Ru110–O106": 68, "C131–Ru110–O106": 96, "C132–Ru110–O106": 100, "C133–Ru110–O106": 72}, "imaginary_wavenumber_per_cm": 944, "bonded_neighbours_Å": {"O106": "H107 1.24, Si71 1.60, Ru110 2.17", "H107": "O106 1.24, C127 1.35", "Ru110": "C117 2.10, C111 2.11, C112 2.12, C116 2.13, C115 2.14, C132 2.29, C131 2.34, O106 2.17", "C127": "H134 1.09, H107 1.35, C133 1.44, C128 1.45", "C128": "C131 1.40, C127 1.45, C129 1.49", "C131": "H140 1.08, C128 1.40, C132 1.44, Ru110 2.34", "C132": "H141 1.08, C133 1.40, C131 1.44, Ru110 2.29", "C133": "H142 1.08, C132 1.40, C127 1.44"}, "bader_charges_e": {"O106": -1.46, "H107": 0.43, "Ru110": 0.79, "C127": -0.2, "C128": -0.04, "C131": -0.14, "C132": -0.12, "C133": -0.07}, "gap_eV": {"r²SCAN+rVV10": 2.44, "HSE06-D3(BJ)": 3.5}, "dipole_e_Å": 0.01}, {"state": "the path's end", "is": "a minimum", "energy_eV": 0.25, "lengths_Å": {"H107–C127": 1.09, "Ru110–O106": 2.08, "O106–H107": 2.32, "Ru110–C127": 2.77, "Ru110–C128": 2.36, "Ru110–C131": 2.19, "Ru110–C132": 2.11, "Ru110–C133": 2.2}, "bonded_neighbours_Å": {"O106": "Si71 1.55, Ru110 2.08", "H107": "C127 1.09", "Ru110": "O106 2.08, 9 C at 2.11 to 2.36", "C127": "H107 1.09, H134 1.10, C133 1.51, C128 1.51", "C128": "C131 1.40, C129 1.49, C127 1.51, Ru110 2.36", "C131": "H140 1.08, C128 1.40, C132 1.44, Ru110 2.19", "C132": "H141 1.08, C133 1.42, C131 1.44, Ru110 2.11", "C133": "H142 1.08, C132 1.42, C127 1.51, Ru110 2.20"}, "bader_charges_e": {"O106": -1.52, "H107": 0.04, "Ru110": 0.94, "C127": 0.07, "C128": -0.07, "C131": -0.11, "C132": -0.12, "C133": -0.11}, "gap_eV": {"r²SCAN+rVV10": 2.74, "HSE06-D3(BJ)": 3.89}, "dipole_e_Å": 0.53}, {"state": "the surface after the step", "is": "a minimum", "lengths_Å": {"Ru110–O106": 1.93}, "bonded_neighbours_Å": {"O106": "Si71 1.60, Ru110 1.93", "Ru110": "O106 1.93, C116 2.09, C115 2.10, C117 2.11, C112 2.13, C111 2.13"}, "bader_charges_e": {"O106": -1.46, "Ru110": 0.74}, "gap_eV": {"r²SCAN+rVV10": 2.38, "HSE06-D3(BJ)": 3.64}, "band_edges_from_the_vacuum_eV": {"r²SCAN+rVV10": {"highest_filled": -4.54, "lowest_empty": -2.16}, "HSE06-D3(BJ)": {"highest_filled": -5.23, "lowest_empty": -1.59}}, "dipole_e_Å": 0.13}, {"state": "the leaving gas", "is": "a molecule of C₇H₁₀", "lengths_Å": {"H107–C127": 1.1}, "bonded_neighbours_Å": {"H107": "C127 1.10", "C127": "H134 1.10, H107 1.10, C133 1.50, C128 1.50", "C128": "C131 1.35, C129 1.49, C127 1.50", "C131": "H140 1.08, C128 1.35, C132 1.46", "C132": "H141 1.08, C133 1.35, C131 1.46", "C133": "H142 1.08, C132 1.35, C127 1.50"}, "bader_charges_e": {"H107": 0.02, "C127": 0.01, "C128": -0.04, "C131": -0.05, "C132": -0.04, "C133": -0.05}, "homo_lumo_gap_eV": {"r²SCAN+rVV10": 3.97, "HSE06-D3(BJ)": 4.78}}], "vibrations_at_its_top": {"method": "r²SCAN+rVV10, harmonic, with imaginary wavenumbers written as negative", "moving_atoms": "C14H19ORu", "zero_point_energy_less_the_reactants_eV": -0.12, "wavenumbers_per_cm": [3249, 3224, 3215, 3210, 3207, 3196, 3190, 3150, 3114, 3111, 3094, 3090, 3074, 3024, 3022, 3020, 3001, 2979, 1509, 1506, 1498, 1489, 1485, 1479, 1476, 1468, 1448, 1428, 1415, 1410, 1395, 1391, 1384, 1384, 1369, 1330, 1327, 1284, 1281, 1244, 1243, 1230, 1208, 1100, 1095, 1077, 1074, 1066, 1062, 1059, 1045, 1034, 1031, 1009, 993, 978, 930, 912, 909, 889, 873, 865, 858, 843, 840, 827, 826, 824, 793, 780, 759, 684, 681, 628, 607, 603, 574, 497, 489, 454, 430, 406, 349, 340, 325, 275, 267, 232, 227, 222, 188, 172, 165, 130, 105, 92, 82, 78, 76, 67, 50, 45, 32, 28, -926]}, "positions_Å": {"the saddle": "Si71 10.33 0.69 14.53; O106 11.06 0.80 15.94; H107 10.27 0.50 16.85; Ru110 12.64 1.28 17.35; C111 14.38 1.91 18.36; C112 14.71 0.80 17.51; C113 15.34 -0.48 17.94; C114 16.85 -0.30 18.14; C115 14.43 1.20 16.16; C116 13.91 2.54 16.18; C117 13.87 2.97 17.55; H118 14.49 1.93 19.44; H119 14.89 -0.82 18.87; H120 15.16 -1.25 17.19; H121 17.32 -1.25 18.39; H122 17.06 0.41 18.94; H123 17.31 0.09 17.23; H124 14.58 0.60 15.29; H125 13.59 3.10 15.31; H126 13.51 3.92 17.90; C127 9.78 0.26 18.09; C128 10.81 -0.70 18.43; C129 10.80 -2.13 18.01; C130 12.06 -2.90 18.38; C131 11.83 -0.02 19.11; C132 11.43 1.35 19.29; C133 10.19 1.52 18.68; H134 8.75 -0.01 17.89; H135 9.92 -2.61 18.44; H136 10.65 -2.18 16.92; H137 12.22 -2.89 19.46; H138 12.94 -2.46 17.90; H139 11.99 -3.94 18.06; H140 12.69 -0.49 19.56; H141 11.92 2.08 19.92; H142 9.62 2.44 18.63", "the surface after the step": "Si71 10.36 0.70 14.53; O106 11.28 0.83 15.82; Ru110 12.93 1.36 16.67; C111 14.23 1.80 18.31; C112 14.84 0.84 17.45; C113 15.31 -0.52 17.84; C114 16.78 -0.50 18.24; C115 14.96 1.44 16.15; C116 14.41 2.76 16.21; C117 13.95 2.98 17.55; H118 13.95 1.63 19.34; H119 14.69 -0.88 18.68; H120 15.16 -1.21 17.01; H121 17.13 -1.51 18.50; H122 16.95 0.15 19.11; H123 17.39 -0.13 17.42; H124 15.38 0.97 15.28; H125 14.33 3.45 15.38; H126 13.44 3.86 17.92"}, "notes_on_the_results": {"doubts": ["Intermediate 1 lies 1.78 eV above the path's start. No path up to it was converged, so a higher saddle may lie there."]}}], "rates": {"about": "Rates are by transition-state theory, from each named method's energies on r²SCAN+rVV10's structures, with a value for each temperature. The spread is the range of the methods' logarithms. rev-vdW-DF2 and optB88-vdW are close kin, so their agreement shows little. Gases are ideal, with their translation, rigid rotation, symmetry number and spin. Calculated vibrations are r²SCAN+rVV10's harmonic ones, of the whole molecule and of the surface's light atoms that it engages. A small imaginary one counts as real, and any under 50 cm⁻¹ is raised to that. Every site is taken to cover 0.2 nm², to match the calculated one, to ignore its neighbours and to trap each molecule that strikes it while it's empty. Desorption follows from that by detailed balance. “At once” marks a constant over kT/h, about 10¹³ s⁻¹, where this theory fails and no spread is given. A reaction's rate is how fast an unreacted site is converted for good, if that were its only reaction. A product can fall back until its by-product leaves, or until a further step uses it up, which is assumed to take a second. Only the time that a site spends unreacted is counted, so a rate can exceed that step's. The rate includes the wait for a molecule, so it can't exceed the collisions, and methods that all reach that limit may still differ on the barrier. Tunnelling, other conformers and a weakly bound molecule's free gliding are left out, so the spread isn't the whole error. These are single steps on an ideal face, and not rates of growth.", "celsius": [150, 250, 350, 450], "gas_pressure_Pa": 10, "log10_collisions_with_a_site_per_second": [4.2, 4.1, 4.1, 4.1], "the_whole_molecule": {"vibrations": "calculated", "entropy_of_adsorption_J_per_mol_K_at_250_C_and_1_bar": -179, "desorption": {"log10_prefactor_per_second_at_250_C": 17.3, "arrhenius_activation_energy_eV_at_250_C": {"r²SCAN+rVV10": 0.73, "rev-vdW-DF2": 0.66, "optB88-vdW": 0.98, "HSE06-D3(BJ)": 0.86, "ωB97M-V": 0.79}, "log10_rate_constant_per_second": {"r²SCAN+rVV10": [8.6, 10.3, 11.4, 12.2], "rev-vdW-DF2": [9.3, 10.9, 11.9, 12.6], "optB88-vdW": [5.5, 7.8, 9.3, 10.3], "HSE06-D3(BJ)": [7.0, 9.0, 10.3, 11.2], "ωB97M-V": [7.8, 9.6, 10.8, 11.7], "spread": [3.8, 3.1, 2.6, 2.3]}}, "log10_share_of_sites_taken_if_it_did_not_react": {"r²SCAN+rVV10": [-4.4, -6.1, -7.3, -8.1], "rev-vdW-DF2": [-5.2, -6.7, -7.8, -8.5], "optB88-vdW": [-1.3, -3.6, -5.2, -6.3], "HSE06-D3(BJ)": [-2.8, -4.8, -6.2, -7.2], "ωB97M-V": [-3.6, -5.5, -6.7, -7.6], "spread": [3.9, 3.1, 2.6, 2.2]}}, "reactions": [{"equation": "O–H* + Ru(EtCp)₂ → O–Ru(EtCp)* + EtCpH", "note": "By r²SCAN+rVV10 at 150 °C its product mostly falls back, so its rate rests on the assumed further step, and would be higher if that is quicker.", "vibrations": "calculated", "over_its_transition_state_from_the_bound_molecule": {"log10_prefactor_per_second_at_250_C": 12.2, "arrhenius_activation_energy_eV_at_250_C": {"r²SCAN+rVV10": 1.89, "rev-vdW-DF2": 1.84, "optB88-vdW": 1.77, "HSE06-D3(BJ)": 2.08, "ωB97M-V": 2.21}, "log10_rate_constant_per_second": {"r²SCAN+rVV10": [-10.3, -6.0, -3.0, -0.9], "rev-vdW-DF2": [-9.7, -5.5, -2.7, -0.6], "optB88-vdW": [-8.9, -4.9, -2.1, -0.1], "HSE06-D3(BJ)": [-12.5, -7.8, -4.6, -2.3], "ωB97M-V": [-14.1, -9.1, -5.7, -3.2], "spread": [5.2, 4.2, 3.6, 3.1]}}, "log10_reverse_rate_constant_per_second": {"r²SCAN+rVV10": [4.2, 6.0, 7.3, 8.2], "rev-vdW-DF2": [4.3, 6.1, 7.3, 8.2], "optB88-vdW": [4.1, 6.0, 7.2, 8.1], "HSE06-D3(BJ)": [5.2, 6.9, 8.0, 8.8], "ωB97M-V": [3.5, 5.5, 6.8, 7.8], "spread": [1.7, 1.4, 1.2, 1.0]}, "desorption_of_its_by_product": {"log10_prefactor_per_second_at_250_C": 19.2, "arrhenius_activation_energy_eV_at_250_C": {"r²SCAN+rVV10": 1.62, "rev-vdW-DF2": 1.5, "optB88-vdW": 1.59, "HSE06-D3(BJ)": 1.45, "ωB97M-V": 1.46}, "log10_rate_constant_per_second": {"r²SCAN+rVV10": [0.0, 3.7, 6.1, 7.9], "rev-vdW-DF2": [1.3, 4.7, 7.1, 8.7], "optB88-vdW": [0.2, 3.9, 6.3, 8.1], "HSE06-D3(BJ)": [1.9, 5.2, 7.5, 9.1], "ωB97M-V": [1.8, 5.2, 7.4, 9.0], "spread": [1.9, 1.5, 1.4, 1.2]}}, "log10_rate_of_first_reaching_its_product_per_site_per_second": {"r²SCAN+rVV10": [-14.7, -12.1, -10.3, -9.0], "rev-vdW-DF2": [-14.9, -12.3, -10.5, -9.1], "optB88-vdW": [-10.2, -8.5, -7.3, -6.4], "HSE06-D3(BJ)": [-15.3, -12.6, -10.8, -9.4], "ωB97M-V": [-17.7, -14.6, -12.4, -10.8], "spread": [7.5, 6.1, 5.1, 4.4]}, "log10_rate_per_site_per_second": {"r²SCAN+rVV10": [-18.6, -14.5, -11.5, -9.5], "rev-vdW-DF2": [-17.8, -13.6, -10.9, -9.3], "optB88-vdW": [-13.9, -10.6, -8.3, -6.8], "HSE06-D3(BJ)": [-18.7, -14.3, -11.4, -9.6], "ωB97M-V": [-19.5, -15.1, -12.5, -10.9], "spread": [5.6, 4.5, 4.2, 4.1]}}]}, "run_times": ["placing of the adsorbate's starts, by geometry alone: 5 s on 4 vCPUs (AMD EPYC).", "relaxations with a learned potential, and not DFT, 2 runs (142 atoms): 2 to 59 s each on one shared H100.", "anneals by molecular dynamics, and relaxations with a learned potential, and not DFT, 2 runs (125 to 142 atoms): 27 to 48 s each on one shared H100.", "search for poses with the learned potential PET-MAD-S 1.6.0 and D3 (142 atoms): 1,792 s on 16 vCPUs (AMD EPYC).", "r²SCAN+rVV10 relaxation, with the learned potential PET-MAD choosing the steps, 11 runs (109 to 142 atoms): 38 to 106 s each on 16 vCPUs (AMD EPYC).", "r²SCAN+rVV10 single point, with a search for lower electronic states, 9 runs (109 to 142 atoms): 48 to 213 s each on 16 vCPUs (AMD EPYC, Intel Xeon).", "r²SCAN+rVV10 relaxation of a molecule in the DFT code, with the learned potential PET-MAD choosing the steps, 2 runs (33 atoms): 48 to 336 s each on 16 vCPUs (AMD EPYC).", "r²SCAN+rVV10 single point of a molecule in the DFT code, with a search for lower electronic states (33 atoms): 36 s on 16 vCPUs (AMD EPYC).", "search for the step's paths with the learned potential PET-MAD and D3(BJ) (142 atoms): 11,658 s on 16 vCPUs (Intel Xeon).", "first guesses at the step's saddles with the learned potential PET-MAD and D3(BJ) (142 atoms): 453 s on 16 vCPUs (AMD EPYC).", "searches for saddles and their ends with a learned potential, and not DFT, 3 runs (142 atoms): 29 to 414 s each on one shared H100.", "turning groups about their bonds, with no energies: 2 s on 4 vCPUs (AMD EPYC).", "checks of the proposed structures with the learned potential PET-MAD and D3(BJ) (142 atoms): 875 s on 8 vCPUs (Intel Xeon).", "r²SCAN+rVV10 search for saddles and their ends in the DFT code, with the learned potential PET-MAD choosing the steps (142 atoms): 1,311 s on 16 vCPUs (AMD EPYC).", "r²SCAN+rVV10 search for saddles and their ends in the DFT code, with the learned potential PET-MAD choosing the steps (142 atoms): 84 s on one H100.", "r²SCAN+rVV10 search for saddles and their ends in the DFT code, with the learned potential PET-MAD choosing the steps (142 atoms): 72 s on one H200.", "r²SCAN+rVV10 relaxation of a molecule in the DFT code, with the learned potential PET-MAD choosing the steps (17 atoms): 37 s on 8 vCPUs (AMD EPYC).", "r²SCAN+rVV10 single point of a molecule in the DFT code, with a search for lower electronic states (17 atoms): 57 s on 8 vCPUs (AMD EPYC).", "rev-vdW-DF2 single point of a molecule in the DFT code, with a search for lower electronic states (33 atoms): 32 s on 16 vCPUs (AMD EPYC).", "optB88-vdW single point of a molecule in the DFT code, with a search for lower electronic states (33 atoms): 22 s on 16 vCPUs (AMD EPYC).", "HSE06-D3(BJ) single point of a molecule in the DFT code, with a search for lower electronic states (33 atoms): 10 s on one H200.", "ωB97M-V single point of a molecule in the DFT code, with a search for lower electronic states (33 atoms): 20 s on one H200.", "rev-vdW-DF2 single point of a molecule in the DFT code, with a search for lower electronic states (17 atoms): 28 s on 8 vCPUs (AMD EPYC).", "optB88-vdW single point of a molecule in the DFT code, with a search for lower electronic states (17 atoms): 34 s on 8 vCPUs (AMD EPYC).", "HSE06-D3(BJ) single point of a molecule in the DFT code, with a search for lower electronic states (17 atoms): 41 s on 8 vCPUs (AMD EPYC).", "ωB97M-V single point of a molecule in the DFT code, with a search for lower electronic states (17 atoms): 91 s on 8 vCPUs (AMD EPYC).", "rev-vdW-DF2 single point, with a search for lower electronic states, 2 runs (109 to 142 atoms): 34 to 58 s each on 16 vCPUs (AMD EPYC).", "optB88-vdW single point, with a search for lower electronic states, 2 runs (109 to 142 atoms): 43 to 72 s each on 16 vCPUs (AMD EPYC).", "HSE06-D3(BJ) single point, with a search for lower electronic states (109 atoms): 16 s on one H200.", "ωB97M-V single point, with a search for lower electronic states (109 atoms): 32 s on one H200.", "rev-vdW-DF2 single points on 4 structures in the DFT code, with a search for lower electronic states (142 atoms): 209 s on 16 vCPUs (AMD EPYC).", "optB88-vdW single points on 4 structures in the DFT code, with a search for lower electronic states (142 atoms): 282 s on 16 vCPUs (AMD EPYC).", "HSE06-D3(BJ) single points on 4 structures in the DFT code, with a search for lower electronic states (142 atoms): 60 s on one H200.", "ωB97M-V single points on 4 structures in the DFT code, with a search for lower electronic states (142 atoms): 189 s on one H100.", "r²SCAN+rVV10 force constants by finite differences in the DFT code, 13 runs (33 to 142 atoms): 140 to 1,749 s each on 16 vCPUs (AMD EPYC).", "HSE06-D3(BJ) single point, with a search for lower electronic states (142 atoms): 19 s on one H100.", "ωB97M-V single point, with a search for lower electronic states (142 atoms): 39 s on one H100.", "r²SCAN+rVV10 force constants by finite differences in the DFT code (17 atoms): 663 s on 8 vCPUs (AMD EPYC)."]}